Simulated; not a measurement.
{"formula": "Cs3YU2Te6", "space_group": "C2/m", "property": "orbital make-up of the electronic states", "method": {"name": "r²SCAN+rVV10, with Löwdin's projections of the states", "program": "our DFT code", "known_error": "In our tests on 61 crystals, our DFT code and VASP agreed within 0.05 eV on a centre and 1 point on a share nine times in ten, but another choice of orbitals often changes a share by 10 to 60% of itself, and typically moves a centre by 0.1 eV, or by 0.3 for an early metal's d and 0.7 for a metal's p."}, "notes": ["Our DFT code projects the states on free atoms' orbitals, made orthogonal by Löwdin's method, and our own script averages over energy, so counts and shares are approximate.", "A shell's centre is the mean energy of the middle 80% of its filled states, over all its element's atoms, and its marks are the means around their 10% and 90% points. Its count includes its share of the bonds, so a formally empty shell has one too.", "Energies are from the valence-band top, and states are counted down to −12 eV, or −17 for Cs 5p, Y 4d, U 6d, Te 5s and Te 5p. A shell may have gaps between its marks, so its centre is a mean and needn't be a level. Weight in a distant band can pull a mark far out, and the centre too.", "In reality the 5f states of U are much changed by spin–orbit coupling and by correlation, which are left out, so their figures are only a rough guide.", "The shares of the highest filled and the lowest empty state are means over any states that are degenerate with them. Those within 0.3 eV can differ, since a flatter band nearby can outweigh that state.", "The rest of the states lies in shells that aren't named, such as most elements' outer s, or in no orbital, as between the atoms. Most metals' empty p shells aren't projected on, so their neighbours' counts and shares take in part of that weight.", "The empty d shell of Cs isn't projected on, so the other atoms' shares take in part of that weight.", "The d shells of Y and U are wide enough to take in part of the neighbours' states, so their weight in the filled states can be too high.", "These states are calculated without spin–orbit coupling, which would split Cs 5p and Te 5p.", "The remaining notes are on the crystal's structure and ground state.", "A partly filled 5f shell has several states in r²SCAN, and a calculation can end in one that is up to 0.1 eV per atom above the lowest, with another gap and another ranking of the magnetic orders.", "The ground state's moments on uranium are the spins alone, without the orbital moments that spin–orbit coupling brings. The real moments on uranium, and their order, may be quite different, or they may vanish.", "With spin–orbit coupling a gap in r²SCAN+rVV10 is usually too narrow, unless the bands are inverted, so it needn't be nearer the real one than the gap without.", "r²SCAN+rVV10 can choose the wrong magnetic order, or give one to a crystal that really has none."], "caution": "The crystal's structure or ground state is in some doubt; see the notes after the results.", "values": {"filled_shells": {"Cs 5p": {"electrons_per_atom": 6.0, "centre_eV": -9.82, "lower_mark_eV": -10.2, "upper_mark_eV": -9.6}, "Y 4d": {"electrons_per_atom": 1.8, "centre_eV": null, "lower_mark_eV": null, "upper_mark_eV": -2.2}, "U 6d": {"electrons_per_atom": 1.9, "centre_eV": null, "lower_mark_eV": null, "upper_mark_eV": -2.3}, "U 5f": {"electrons_per_atom": 3.2, "centre_eV": -0.19, "lower_mark_eV": -1.4, "upper_mark_eV": 0.0}, "Te 5s": {"electrons_per_atom": 1.7, "centre_eV": -11.27, "lower_mark_eV": -11.6, "upper_mark_eV": -10.3}, "Te 5p": {"electrons_per_atom": 4.7, "centre_eV": -2.74, "lower_mark_eV": -3.8, "upper_mark_eV": -1.9}}, "shares_within_0.3_eV_of_the_valence_band_top_percent": {"U 5f": 94, "Te 5p": 2, "U 6d": 1, "Y 4d": 1, "the rest": 1}, "shares_within_0.3_eV_of_the_conduction_band_bottom_percent": {"U 6d": 48, "Y 4d": 20, "Te 5p": 7, "U 5f": 5, "the rest": 20}, "shares_of_the_highest_filled_state_percent": {"U 5f": 93, "Te 5p": 6, "Y 4d": 1}, "shares_of_the_lowest_empty_state_percent": {"U 6d": 51, "Y 4d": 21, "Te 5p": 5, "the rest": 23}, "other_spins_edge_below_the_valence_band_top_eV": 1.43, "other_spins_edge_above_the_conduction_band_bottom_eV": 0.26, "top_and_bottom_have_opposite_spins": false}, "structure": {"cell": {"a": 7.962, "b": 13.788, "c": 9.26, "beta": 106.66}, "sites": [["Cs", "2a", 0, 0, 0], ["Cs", "4g", 0, 0.331, 0], ["Y", "2d", 0, 0.5, 0.5], ["U", "4h", 0, 0.1664, 0.5], ["Te", "4i", 0.2393, 0, 0.6958], ["Te", "8j", 0.2279, 0.3369, 0.6945]], "relaxed_in": "r²SCAN+rVV10", "starting_structure": "a calculated one from the Alexandria database"}, "ground_state": {"method": "r²SCAN+rVV10", "program": "our DFT code", "energy_above_hull_meV_per_atom": null, "magnetic_order": "ferromagnetic", "kind_of_order_is_decided_in_this_method": false}, "notes_on_the_results": {"notes": ["Part of Y 4d lies far down, among the s bands, which pull its lower mark down to −9.3 eV, and can pull its centre too, which comes out at −3.33 eV, so neither is given as a value.", "Part of U 6d lies far down, among the s bands, which pull its lower mark down to −11.2 eV, and can pull its centre too, which comes out at −3.84 eV, so neither is given as a value.", "The highest energy at which Cs 5p holds most of the states is −9.41 eV, and the next band begins 5.00 eV above that.", "The remaining notes are on the crystal's structure and ground state.", "The magnetic order is undecided, since the lowest states are too close to rank with confidence.", "The magnetic order is in doubt, since the runs that ranked the orders may have filled the orbitals differently.", "In r²SCAN+rVV10, a gap as narrow as this crystal's is often half the real one, or less.", "A run with spin–orbit coupling can settle in several states, so it was started both afresh and from the saved density of a run without the coupling. The start from the density gives the values with the coupling, since it ended 18 meV per uranium atom below the fresh start, which had no gap, or one under 0.05 eV. These starts can't rule out a still lower state. Each run that read the density was on our DFT code, and its time includes a repeat of the run that saved it."]}, "run_times": {"this_property": ["Our DFT code, r²SCAN+rVV10 single point with density of states (12 atoms, 100 k-points, 567-point k-mesh for the density of states, spin-polarised): 18 min on 16 vCPUs (AMD EPYC)."]}}